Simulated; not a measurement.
{"formula": "ReGa3", "space_group": "P4_2/mnm", "property": "plasma frequency and Fermi velocity", "method": {"name": "r²SCAN", "program": "The DFT code and BoltzTraP2 26.3.1", "known_error": "In our tests on 28 metals, its plasma frequencies missed the measured ones by 13% in the median and were mostly too high, most of all in the magnets Fe and FeSn, at 1.7 and 2.6 times the measured."}, "notes": ["BoltzTraP2 interpolated the bands from 180 irreducible k-points. The sums over the Fermi surface are at 300 K, without spin–orbit coupling. The plasma frequency is Drude's, unscreened. All electrons are taken to have one mean free path λ, which isn't calculated. Correlations that make electrons heavier are left out."], "values": {"plasma_frequency_eV": 1.93, "rms_fermi_velocity_1e5_m_per_s": 2.16, "resistivity_times_mean_free_path_1e-16_ohm_m2": 31.6, "lowest_plasma_frequency_eV": 1.92, "highest_plasma_frequency_eV": 1.94, "resistivity_times_mean_free_path_along_best_axis_1e-16_ohm_m2": 30.5, "resistivity_times_mean_free_path_along_worst_axis_1e-16_ohm_m2": 32.1}, "structure": {"cell": {"a": 6.467, "c": 7.037}, "sites": [["Re", "4f", 0.1434, 0.1434, 0], ["Ga", "4c", 0, 0.5, 0], ["Ga", "8j", 0.3334, 0.3334, 0.2562]], "relaxed_in": "r²SCAN", "starting_structure": "a calculated one from the Materials Project"}, "ground_state": {"method": "r²SCAN", "program": "dft", "energy_above_hull_meV_per_atom": 42, "magnetic_order": "none"}, "notes_on_the_results": {"notes": ["The plasma frequency is 1.92 eV in the ab plane and 1.94 along c, with a root mean square of 1.93. On their own k-mesh, these sums have 0.56 states per eV and atom at the Fermi level.", "The resistivity times λ is 32.1 × 10⁻¹⁶ Ω m² in the ab plane and 30.5 along c, with a harmonic mean of 31.6."]}, "run_times": {"this_property": ["r²SCAN single point with band energies, 5 runs (16 atoms, 150 k-points): from 9 s (bands at 36 k-points) to 31 s (bands at 320 k-points) on 16 vCPUs (AMD EPYC), summing to 1.7 min.", "BoltzTraP2, band interpolation and Boltzmann transport, 3 runs (16 atoms, 6 bands): from 3 s (36 irreducible k-points) to 3 s (180 irreducible k-points) on 4 vCPUs (AMD EPYC), summing to 9 s.", "Together these used 28 vCPU-minutes."]}}